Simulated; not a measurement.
{"formula": "RbK2Mg3H9", "space_group": "R-3m", "property": "refractive index and optical absorption", "method": {"name": "r²SCAN by independent particles, moved to HSE06's gap, without excitons, local fields, phonons or spin–orbit coupling", "program": "dft", "known_error": "In our tests on 54 crystals with direct gaps over 1.2 eV, it missed the refractive index measured below the gap by 3% on average, while Abbe numbers were about a quarter too high, and absorption near the edge was often only half the measured."}, "notes": ["The onsets share the error of HSE06's gap. In our tests on 150 semiconductors to which it gave 1 to 4 eV, HSE06 missed the measured gap by 0.3 eV on average, and was up to about 1 eV too narrow in ionic ones.", "Coordinates of k are in the reciprocal axes of the conventional cell.", "The remaining notes are on the crystal's structure and ground state.", "The gap in r²SCAN is typically 20 to 30% too narrow, by our tests."], "structure": {"cell": {"a": 5.854, "c": 21.869}, "sites": [["Rb", "3a", 0, 0, 0], ["K", "6c", 0, 0, 0.2143], ["Mg", "3b", 0, 0, 0.5], ["Mg", "6c", 0, 0, 0.3789], ["H", "9e", 0.5, 0, 0], ["H", "18h", 0.1461, 0.8539, 0.5584]], "relaxed_in": "r²SCAN", "starting_structure": "a calculated one, made by putting other elements into a structure from the Materials Project or the Crystallography Open Database and relaxing it with the learned potential PET-OMat"}, "values": {"refractive_index_at_long_wavelengths": 1.72, "electronic_permittivity": 2.96, "refractive_index_at_589_nm": 1.76, "refractive_index_at_589_nm_by_polarisation": {"across c": 1.75, "along c": 1.77}, "birefringence_at_long_wavelengths": 0.017, "birefringence_at_589_nm": 0.02, "abbe_number": 25, "onset_of_direct_absorption_at_1_per_μm_eV": 4.96, "onset_above_band_gap_eV": 1.09, "onset_of_direct_absorption_at_10_per_μm_eV": 5.69, "direct_absorption_at_589_nm_per_μm": 0, "efficiency_of_an_ideal_solar_cell_0.5_μm_thick_by_direct_absorption_percent": 0.0}, "ground_state": {"method": "r²SCAN", "program": "dft", "energy_above_hull_meV_per_atom": 24, "magnetic_order": "none"}, "notes_on_the_results": {"notes": ["Every transition is moved up by 0.47 eV, which makes the least direct gap 4.50 eV, as in HSE06. The band gap in HSE06 is 3.88 eV, and without phonons nothing is absorbed between the two.", "The transition across r²SCAN's least direct gap, at a point near k = (0.02, 0, 1.33), is weak: its Kane energy 2|p|²/m is 0.04 eV, as a mean over polarisations (0.06 across c and 0.00 along c). That is summed over the 2 transitions within about 0.03 eV of the lowest. The first transition at that point whose mean Kane energy is 1 eV or more lies 1.54 eV higher.", "Direct absorption that is under 1 per μm, but can still matter in a thick piece, begins at the least direct gap of 4.50 eV.", "Some polarisation reaches 1 per μm at 4.86 eV, and at 5.34 eV all of them do, a spread of 0.49 eV. By axis, it is first reached at 4.86 eV across c and 5.34 eV along c. In between, the strongest absorption falls back to 1.4 per μm, at 5.16 eV.", "Up to 12 eV, the mean ε₂, smoothed by 0.1 eV, has a peak of 8.3 at 7.1 eV."]}, "run_times": {"this_property": ["HSE06 single point with band energies (15 atoms, 25 k-points, bands at 4 k-points): 16 s on 16 vCPUs (Intel Xeon).", "r²SCAN single point with independent-particle optics (15 atoms, 108 k-points, 80 bands, k·p interpolation between the k-points): 28 s on 4 vCPUs (Intel Xeon).", "r²SCAN single point with independent-particle optics (15 atoms, 108 k-points, 1 k-point for the optics, 27 empty bands): 9 s on 4 vCPUs (Intel Xeon).", "Together these used 6.7 vCPU-minutes."]}}